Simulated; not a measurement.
{"material": "amorphous In₅₅Sn₂₈Ga₁₇ oxide", "family": "amorphous oxide semiconductors", "design": {"base": "In", "second": "Sn", "second_percent": 28, "third": "Ga", "third_percent": 17, "fourth": null, "fourth_percent": 0}, "nominal_atomic_percent": {"Ga": 6.44, "In": 20.83, "O": 62.12, "Sn": 10.61}, "method": "One cell of this glass, which learned potentials quenched from the melt and DFT then relaxed. One cell's values scatter about the glass's. Springs kept the hot anions from pairing. So fast a quench leaves more disorder than a real glass has, and the composition may really crystallise or unmix. VASP then calculated the cells in r²SCAN+rVV10 at one k-point, without spin. A cell counts as relaxed if no force is over 0.15 eV/Å. A learned potential proposes how the ions follow a strain or a field, and directions in which it slides are pinned. That can leave one cell's modulus a fifth too high. The moduli are Voigt's averages, an upper bound. Neighbours are counted within 1.32 times the cation's usual distance to its three nearest anions, and their means are over the cations. The mean bond length averages each kind of bond's median. The formation energy is from the elements' crystals and molecules, whose runs had their own cutoff and k-meshes, with no correction. The electrons' responses are plain r²SCAN's. ε∞ is from our DFT code, by perturbation theory on a 3×3×3 mesh, with the cells as VASP had relaxed them. The ions' part of κ is VASP's, with Born charges from a finite field at one k-point. The spectrum is VASP's, of independent electrons on a 3×3×3 mesh, with the empty bands raised by HSE06's shift. Tauc's line is fitted where α is 30,000 to 200,000 per cm, and no gap is given where it ends well below the cells' lowest transitions. The index is at 633 nm, from our DFT code's ε∞, with that spectrum's dispersion.", "check_against_measurements": {"summary": "Against measurements on dense films and bulk glasses of oxides and oxynitrides, this method's mean error, and its root-mean-square error in a change, were: density 1% low and 5% (45 cases); Young's modulus 18% low and 21% (29 cases); index 1% high and 3% (34 cases); dielectric constant κ 3% low and 37% (76 cases); Tauc gap 13% low and 23% (31 cases, and 1 with no value). Over amorphous materials of all sorts, they were 1% high and 2% for 50 bond lengths, and 1% high and 13% for 53 coordination numbers. No formation energy or thermal conductivity was compared. Those cases had ε∞ from VASP's finite field at one k-point, so the index and κ with our DFT code's ε∞ haven't been compared with measurements.", "properties": {"density": {"bar": "met", "least_change_taken_as_resolved": "12%"}, "Young's modulus": {"bar": "missed, with an error in a change of 21% (23% among films), against a bar of 11% and 64% for predicting no change", "least_change_taken_as_resolved": "26%"}, "refractive index": {"bar": "missed, with an error in a change of 4.1% among films, against a bar of 3.5% and 19% for predicting no change", "least_change_taken_as_resolved": "7%"}, "dielectric constant κ": {"bar": "missed, with an error in a change of 37% (45% among films), against a bar of 15% and 90% for predicting no change", "least_change_taken_as_resolved": "57%"}, "mean bond length": {"bar": "missed, with an error in a change of 2.7% among films, against a bar of 2% and 22% for predicting no change", "least_change_taken_as_resolved": "4%"}, "mean coordination number": {"bar": "missed, with an error in a change of 13% (15% among films), against a bar of 10% and 69% for predicting no change", "least_change_taken_as_resolved": "17%"}}}, "atoms_in_the_cell": {"Ga": 6, "In": 22, "O": 64, "Sn": 11}, "density_g_per_cm3": 6.531, "youngs_modulus_gpa": 105.749, "mean_coordination": 5.462, "mean_bond_length_angstrom": 2.095, "formation_energy_ev_per_atom": -1.8, "static_dielectric_constant": 15.288, "refractive_index": 2.15, "bulk_modulus_gpa": 107.156, "shear_modulus_gpa": 39.591, "electronic_dielectric_constant": 4.34, "hse06_gap_between_levels_at_gamma_ev": 2.186, "failures": [], "structure_from_the_learned_potential": {"cubic_cell_side_angstrom": 11.054, "positions_angstrom": {"Ga": [[10.356, 2.385, 8.211], [5.054, 5.065, 3.494], [7.348, 2.129, 1.887], [4.231, 6.908, 6.295], [3.556, 10.051, 0.183], [7.544, 5.817, 2.247]], "In": [[7.38, 2.066, 9.555], [8.743, 6.597, 10.477], [6.468, 10.055, 0.266], [4.702, 7.19, 0.597], [3.233, 8.172, 3.827], [0.287, 4.706, 9.897], [4.725, 0.284, 3.128], [9.454, 0.179, 0.466], [0.955, 0.087, 2.743], [6.427, 7.926, 8.432], [2.279, 2.955, 3.518], [1.899, 5.661, 1.698], [5.297, 4.576, 8.832], [8.062, 3.744, 4.3], [0.28, 0.97, 5.882], [2.689, 9.398, 7.503], [8.592, 10.768, 3.561], [2.791, 6.5, 9.067], [8.247, 4.937, 7.523], [1.363, 1.176, 10.576], [10.188, 3.323, 1.512], [4.413, 3.079, 0.759]], "O": [[3.132, 7.268, 1.973], [9.799, 4.947, 0.243], [7.295, 9.605, 4.688], [9.756, 0.811, 7.468], [4.281, 5.607, 10.321], [6.382, 4.081, 7.101], [2.896, 1.08, 2.626], [5.811, 0.951, 5.103], [3.447, 2.871, 5.358], [8.482, 7.182, 1.473], [7.54, 6.027, 4.108], [5.751, 6.103, 2.045], [7.464, 4.001, 2.157], [10.31, 10.705, 4.624], [9.414, 4.377, 5.848], [3.75, 4.201, 2.408], [1.067, 8.071, 8.566], [8.961, 8.305, 9.163], [4.263, 6.345, 4.503], [3.233, 2.071, 10.47], [5.92, 7.895, 6.189], [6.014, 1.5, 7.995], [0.757, 2.592, 7.068], [1.358, 10.278, 6.173], [2.379, 10.976, 9.066], [9.901, 5.788, 8.752], [9.984, 9.191, 6.878], [0.119, 2.627, 9.83], [4.738, 9.694, 1.566], [6.281, 8.15, 10.581], [5.88, 3.237, 10.343], [4.497, 9.744, 4.418], [8.537, 2.15, 0.443], [1.203, 3.749, 1.789], [9.524, 8.123, 4.124], [1.261, 9.103, 3.478], [0.115, 6.983, 5.914], [7.639, 10.924, 1.679], [10.681, 10.481, 9.889], [8.422, 6.951, 6.806], [2.756, 7.986, 5.893], [5.582, 1.693, 1.825], [0.414, 6.512, 3.031], [0.672, 1.758, 4.034], [3.879, 5.358, 7.268], [0.005, 1.335, 1.222], [4.277, 10.715, 7.214], [1.461, 5.057, 8.164], [1.535, 4.543, 4.977], [7.967, 0.004, 9.926], [10.792, 7.811, 0.312], [7.078, 5.976, 9.079], [10.101, 9.948, 2.056], [1.62, 5.973, 10.744], [1.777, 10.406, 0.673], [3.842, 2.843, 7.861], [7.126, 9.771, 7.578], [5.951, 3.71, 4.472], [9.802, 4.389, 3.273], [8.326, 1.788, 3.45], [4.22, 7.825, 8.125], [2.97, 8.441, 10.476], [4.89, 10.896, 10.248], [8.777, 3.21, 8.568]], "Sn": [[0.158, 8.972, 5.194], [5.773, 10.156, 6.003], [10.83, 5.362, 4.671], [5.315, 2.62, 6.174], [2.36, 3.917, 6.784], [7.725, 7.695, 5.121], [10.273, 7.931, 2.225], [0.973, 8.985, 10.402], [10.28, 7.412, 7.719], [4.146, 1.035, 8.8], [9.006, 10.217, 8.358]]}}, "structure_relaxed_by_dft": {"cubic_cell_side_angstrom": 11.027, "positions_angstrom": {"Ga": [[10.35, 2.374, 8.195], [5.076, 5.071, 3.49], [7.315, 2.078, 1.871], [4.202, 6.9, 6.281], [3.544, 10.027, 0.187], [7.569, 5.769, 2.229]], "In": [[7.379, 2.05, 9.516], [8.701, 6.603, 10.462], [6.458, 10.027, 0.267], [4.7, 7.176, 0.596], [3.226, 8.169, 3.799], [0.26, 4.692, 9.904], [4.709, 0.302, 3.112], [9.436, 0.181, 0.447], [0.912, 0.091, 2.761], [6.405, 7.923, 8.412], [2.272, 2.936, 3.507], [1.932, 5.624, 1.71], [5.294, 4.581, 8.795], [8.032, 3.721, 4.302], [0.261, 0.977, 5.847], [2.674, 9.384, 7.495], [8.569, 10.743, 3.552], [2.77, 6.474, 9.075], [8.235, 4.92, 7.499], [1.412, 1.238, 10.637], [10.127, 3.317, 1.541], [4.452, 3.215, 0.729]], "O": [[3.132, 7.268, 1.955], [9.718, 4.931, 0.255], [7.282, 9.563, 4.657], [9.704, 0.822, 7.42], [4.253, 5.526, 10.347], [6.382, 4.057, 7.065], [2.85, 1.043, 2.654], [5.831, 0.941, 5.078], [3.425, 2.81, 5.355], [8.481, 7.182, 1.497], [7.411, 5.992, 4.098], [5.757, 6.036, 1.976], [7.425, 3.951, 2.152], [10.301, 10.652, 4.595], [9.412, 4.344, 5.83], [3.718, 4.22, 2.425], [1.061, 8.057, 8.541], [8.92, 8.281, 9.13], [4.264, 6.361, 4.48], [3.279, 2.09, 10.475], [5.907, 7.875, 6.181], [6.004, 1.492, 7.959], [0.781, 2.566, 7.059], [1.369, 10.279, 6.148], [2.368, 10.961, 9.08], [9.871, 5.771, 8.742], [9.978, 9.169, 6.859], [0.133, 2.614, 9.822], [4.738, 9.66, 1.57], [6.29, 8.113, 10.562], [5.906, 3.245, 10.287], [4.483, 9.732, 4.403], [8.518, 2.141, 0.423], [1.18, 3.719, 1.763], [9.519, 8.036, 4.129], [1.236, 9.061, 3.44], [0.145, 6.95, 5.922], [7.583, 10.943, 1.693], [10.63, 10.452, 9.828], [8.426, 6.917, 6.762], [2.721, 7.984, 5.867], [5.52, 1.73, 1.812], [0.467, 6.492, 3.029], [0.607, 1.808, 4.012], [3.874, 5.329, 7.234], [11.018, 1.33, 1.236], [4.274, 10.677, 7.207], [1.453, 5.033, 8.161], [1.538, 4.526, 4.967], [7.935, 11.01, 9.9], [10.764, 7.809, 0.298], [7.043, 5.969, 9.038], [10.041, 9.912, 2.035], [1.599, 5.957, 10.74], [1.762, 10.383, 0.687], [3.827, 2.837, 7.858], [7.119, 9.757, 7.545], [5.916, 3.676, 4.46], [9.709, 4.5, 3.234], [8.355, 1.793, 3.435], [4.198, 7.789, 8.117], [2.962, 8.417, 10.439], [4.889, 10.856, 10.215], [8.772, 3.208, 8.549]], "Sn": [[0.193, 8.928, 5.194], [5.765, 10.128, 5.979], [10.811, 5.359, 4.657], [5.302, 2.597, 6.154], [2.353, 3.897, 6.774], [7.698, 7.655, 5.093], [10.292, 7.908, 2.228], [0.966, 8.994, 10.363], [10.258, 7.387, 7.705], [4.142, 1.038, 8.79], [8.993, 10.191, 8.329]]}}, "run_times": ["r²SCAN response to a field in our DFT code, 4 runs (98 to 103 atoms): 25 to 34 s each on one H100."]}